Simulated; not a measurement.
{"title": "Dissociative adsorption, on bare Ru(0001): TiCl₄ dissociates at its bond to Cl", "sort": "dissociative adsorption", "process": "Steps of this sort occur in chemical vapour and atomic layer deposition. These molecules and this surface are one of many combinations that were calculated for comparison, and need not be a working process.", "equation": "TiCl₄ → TiCl₃* + Cl*", "notation": "A star marks what is bound to the surface.", "surface": "bare Ru(0001)", "molecules": ["TiCl₄, titanium tetrachloride"], "series": [{"series": "on several surfaces: TiCl₄ dissociates at its bond to Cl", "what_changes": "the surface", "here": "bare Ru(0001)"}, {"series": "on bare Ru(0001): MCl₄ dissociates at its bond to Cl", "what_changes": "the central atom M", "here": "Ti"}, {"series": "on bare Ru(0001): TiL₄ dissociates at its bond to L", "what_changes": "the ligand L", "here": "Cl"}, {"series": "on bare Ru(0001): TiCl₄ loses one Cl after another, the first as it arrives from the gas", "what_changes": "the number of ligands already lost", "here": 0}], "method": {"slab": "The slab was cut from the bulk crystal, with 4 atomic layers. The lowest 2 are held at the bulk's places. The cell has r²SCAN+rVV10's own lattice constants. For this record DFT relaxed all but the 32 held atoms of the slab's 64 (Ru₆₄), in a periodic cell of 10.79 by 10.79 Å at 120° (1.01 nm²) that is 25 Å high.", "dft": "Plane-wave PAW DFT in our DFT code, with a cutoff of 510 eV (around which the plane waves fade out), a 3×3 mesh of k-points shifted from Γ by 0.5 and 0.5 of a step, Gaussian smearing of 0.2 eV and a dipole correction. Each gas is one molecule in a box, at the same cutoff. Structures were converged on r²SCAN+rVV10's own forces, to 0.03 eV/Å unless a doubt says otherwise, by our optimiser, in which a learned potential only chooses the next point. Each energy is then a single point with a search for lower electronic states, magnetic ones included. The values in rev-vdW-DF2 and RPBE are such single points on r²SCAN+rVV10's structures, and not those methods' own minima or saddles. RPBE has no dispersion term, so can put a state that dispersion binds, as it does a large adsorbed molecule, far too high.", "search": "Paths were searched with the potential PET-MAD (PET-MAD-S 1.6, learned from r²SCAN without spin), with D3(BJ) added. From 8 choices of reacting atoms it relaxed 224 poses with the bonds half made, tried to climb from 32 of them to saddles, and drove the bonds from 20 other starts, and found 30 paths, repeats included. The choices were of these sorts: over one Ru atom; with the molecule's Ti brought to a Ru atom bonded to nine Ru, and its Cl to a Ru atom bonded to nine Ru; with only the ligand brought to a Ru atom bonded to nine Ru. A second learned potential made 182 further searches for saddles and relaxed 200 poses of the adsorbed gas. The path that is given began as the second potential's proposal. 10 of the lowest paths were then tried in DFT. The record gives one that runs downhill from the gas if there is one, and otherwise the lowest, preferring those without side reactions. Each saddle has a negative curvature in DFT, and was followed down on both sides. A lower path, or another reaction altogether, may exist. Any barrier between the gas and the path's start wasn't searched for in DFT.", "zero_point_terms": "They are harmonic, from the vibrations of 6 atoms at and around the reacting bonds, with all the others held. Each is for r²SCAN+rVV10's own states, and needn't suit a method whose value is between others.", "warnings": "The optimiser's points go through the program's interface for dynamics, which can warn of a trajectory's energy whenever the search jumps to an unrelated structure. A real change of electronic state at a given structure shows against its single point, and is then listed as a doubt."}, "known_errors": ["This sort of step missed our check against measurements. Against 10 barriers from the gas to the dissociation of H₂, CH₄ and NH₃ on elemental metals, derived from experiments, r²SCAN+rVV10 was off by 0.34 eV on average (55% of their mean size), and too low in 9. Of 24 differences over 0.3 eV between those cases, r²SCAN+rVV10 had the right sign in 24, and was off by 0.26 eV (35%) on average. Most of the references are for a rigid face, where ours relaxes. That of H₂ on Ru is on the way in from the gas, where ours is a later saddle. No precursor was checked.", "In 97 random steps of this kind, searched with one potential, a second search with twice the tries found a path more than 0.1 eV lower, or one with no barrier, in 16, where barriers averaged 0.9 eV. Three slower ones hadn't ended, and neither search can find a mechanism that wasn't among its routes.", "On our structures, mostly of non-metals, VASP's single points repeated 133 of r²SCAN+rVV10's barriers to 0.008 eV on average (1% of their mean size), and 159 reaction energies to 0.012 eV (1%). A finer k-mesh moved such values by under 0.01 eV on average (under 1%), and by 0.17 eV at most.", "Energies are electronic ones, extrapolated to no smearing, with no zero-point, thermal or entropy terms and no spin–orbit coupling. They hold for this slab and coverage, and the slab's size wasn't varied for this case."], "doubts": ["Some of these results are doubtful; see the notes after them."], "reacting_bonds": {"site_and_mechanism": "over one Ru atom", "bonds_to_break": ["Ti65–Cl66"], "pairs_that_the_search_drew_together": ["Ti65–Ru55", "Cl66–Ru55"]}, "outcome": "One saddle was found on the path.", "values": [{"quantity": "barrier, for a later part of the step", "definition": "The energy of the saddle less that of the adsorbed complex. The path itself starts 0.06 eV above the latter, and no barrier between those two was calculated.", "eV": {"r²SCAN+rVV10": 0.19, "rev-vdW-DF2": 0.18, "RPBE": 0.18}, "agreement": "The slab's 2 methods with dispersion span 0.01 eV, or 5% of r²SCAN+rVV10's value.", "zero_point_term_to_add_eV": {"r²SCAN+rVV10": -0.01}}, {"quantity": "saddle's energy from the gas, for a later part of the step", "definition": "The energy of the saddle less that of the reactants apart. It's negative where the saddle lies below the gas's level.", "eV": {"r²SCAN+rVV10": -3.34, "rev-vdW-DF2": -2.78, "RPBE": -0.72}, "agreement": "The slab's 2 methods with dispersion agree on the sign, and span 0.56 eV, or 17% of r²SCAN+rVV10's value. RPBE, without dispersion, has the same sign as r²SCAN+rVV10.", "zero_point_term_to_add_eV": {"r²SCAN+rVV10": 0.0}}, {"quantity": "reverse barrier, for a part of the step", "definition": "The energy of the saddle less that of the path's end.", "eV": {"r²SCAN+rVV10": 0.16, "rev-vdW-DF2": 0.15, "RPBE": 0.22}, "agreement": "The slab's 2 methods with dispersion span 0.01 eV, or 6% of r²SCAN+rVV10's value.", "zero_point_term_to_add_eV": {"r²SCAN+rVV10": -0.01}}, {"quantity": "adsorption energy", "definition": "The energy of the adsorbed complex less that of the reactants apart. It's negative where the gas binds, before it reacts. Only places near the reacting sites were searched.", "eV": {"r²SCAN+rVV10": -3.53, "rev-vdW-DF2": -2.96, "RPBE": -0.9}, "agreement": "The slab's 2 methods with dispersion agree on the sign, and span 0.57 eV, or 16% of r²SCAN+rVV10's value. RPBE, without dispersion, has the same sign as r²SCAN+rVV10.", "zero_point_term_to_add_eV": {"r²SCAN+rVV10": 0.01}}, {"quantity": "reaction energy", "definition": "The energy of the path's end less that of the reactants apart. It's negative where the step releases energy. The product is the minimum in which this path ends, and may not be the lowest.", "eV": {"r²SCAN+rVV10": -3.5, "rev-vdW-DF2": -2.93, "RPBE": -0.94}, "agreement": "The slab's 2 methods with dispersion agree on the sign, and span 0.57 eV, or 16% of r²SCAN+rVV10's value. RPBE, without dispersion, has the same sign as r²SCAN+rVV10.", "zero_point_term_to_add_eV": {"r²SCAN+rVV10": 0.0}}], "notes": ["A separate search over sites and conformers found no product of this equation alone that lies more than 0.05 eV below this path's.", "In the potential, 1 of the 30 paths that were found reached the product with no saddle.", "No rate is given, since the barrier or the vibrations that were calculated don't support one."], "states": {"about": "All of these are r²SCAN+rVV10's, unless a key names another method. An atom's number is its place in the cell, and a bonded neighbour is any atom within about 1.3 times the sum of the covalent radii, which at a saddle can be a mere contact. Energies count from the surface before the step, with any arriving gas far away. An imaginary wavenumber is from DFT's curvature along a direction that the optimiser's model gave, so its size is a lower limit. Where a molecule has no bound empty level, its LUMO is a state of its box. A d band's centre is taken from 10 eV below the Fermi level to 5 eV above. The dipole is the whole cell's, and is positive where its positive end is on top.", "in_order": [{"state": "the surface before the step", "is": "a minimum", "bonded_neighbours_Å": {"Ru55": "9 Ru at 2.57 to 2.70"}, "bader_charges_e": {"Ru55": -0.06}, "work_function_eV": 5.15, "d_band_centres_from_the_fermi_level_eV": {"Ru55": -1.65}, "dipole_e_Å": 0.02}, {"state": "the arriving gas", "is": "a molecule of TiCl₄", "lengths_Å": {"Ti65–Cl66": 2.17}, "bonded_neighbours_Å": {"Ti65": "Cl69 2.17, Cl67 2.17, Cl68 2.17, Cl66 2.17", "Cl66": "Ti65 2.17"}, "bader_charges_e": {"Ti65": 2.03, "Cl66": -0.51}, "homo_lumo_gap_eV": {"r²SCAN+rVV10": 4.07}}, {"state": "the adsorbed complex", "is": "a minimum off the path, the lowest that was found with the gas whole, which may lie at another site", "energy_eV": -3.53, "lengths_Å": {"Ti65–Cl66": 2.4, "Ti65–Ru59": 2.19, "Cl67–Ru63": 2.5}, "bonded_neighbours_Å": {"Ru59": "Ti65 2.19, 9 Ru at 2.56 to 2.73", "Ru63": "Cl67 2.50, 9 Ru at 2.60 to 2.75", "Ti65": "Ru59 2.19, Cl67 2.40, Cl66 2.40, Cl69 2.46, Cl68 2.47", "Cl66": "Ti65 2.40, Ru55 2.50", "Cl67": "Ti65 2.40, Ru63 2.50"}, "bader_charges_e": {"Ru59": -0.31, "Ru63": 0.1, "Ti65": 1.64, "Cl66": -0.6, "Cl67": -0.6, "sum over the atoms from the gas": -0.73}, "work_function_eV": 4.85, "dipole_e_Å": 0.16, "other_bonds_since_the_reactants": "Ru54–Cl69, Ru58–Cl69, Ru59–Ti65, Ru60–Cl68, Ru63–Cl67 and Ru64–Cl68 formed"}, {"state": "the path's start", "is": "a minimum", "energy_eV": -3.47, "lengths_Å": {"Ti65–Cl66": 2.75, "Ti65–Ru55": 2.4, "Cl66–Ru55": 2.46}, "other_bonds_since_the_reactants": "Ru49–Cl68, Ru50–Ti65, Ru50–Cl69, Ru53–Cl68, Ru54–Ti65, Ru54–Cl68, Ru56–Cl66, Ru59–Ti65 and 2 more formed, and Ti65–Cl68 parted"}, {"state": "the saddle", "is": "a saddle", "energy_eV": -3.34, "lengths_Å": {"Ti65–Cl66": 3.3, "Ti65–Ru55": 2.67, "Cl66–Ru55": 2.43}, "imaginary_wavenumber_per_cm": 74, "bonded_neighbours_Å": {"Ru55": "Cl66 2.43, 9 Ru at 2.60 to 2.81, Ti65 2.67", "Ti65": "Ru54 2.26, Ru55 2.67, Ru50 3.00, Ru59 3.16, Cl67 2.34, Cl69 2.36, Cl68 2.59", "Cl66": "Ru55 2.43, Ru56 2.47, Ru60 2.52"}, "bader_charges_e": {"Ru55": -0.06, "Ti65": 1.58, "Cl66": -0.5, "sum over the atoms from the gas": -0.71}, "work_function_eV": 4.77, "dipole_e_Å": 0.2, "other_bonds_since_the_reactants": "Ru49–Cl68, Ru50–Ti65, Ru50–Cl69, Ru53–Cl68, Ru54–Ti65, Ru56–Cl66, Ru59–Ti65, Ru59–Cl67 and 1 more formed"}, {"state": "the path's end", "is": "a minimum", "energy_eV": -3.5, "lengths_Å": {"Ti65–Cl66": 4.18, "Ti65–Ru55": 3.46, "Cl66–Ru55": 2.48}, "bonded_neighbours_Å": {"Ru55": "Cl66 2.48, 9 Ru at 2.56 to 2.75", "Ti65": "Ru54 2.17, Cl69 2.33, Cl67 2.34, Cl68 2.38", "Cl66": "Ru56 2.45, Ru60 2.48, Ru55 2.48"}, "bader_charges_e": {"Ru55": 0.09, "Ti65": 1.61, "Cl66": -0.49, "sum over the atoms from the gas": -0.7}, "work_function_eV": 4.72, "dipole_e_Å": 0.23, "other_bonds_since_the_reactants": "Ru49–Cl68, Ru50–Cl69, Ru53–Cl68, Ru54–Ti65, Ru56–Cl66, Ru59–Cl67 and Ru60–Cl66 formed"}]}, "structures": {"about": "Positions in Å of the reacting groups and the atoms that hold them, with the vacuum along +z. The slab is periodic in its plane, so two bonded atoms may be printed a cell apart. The minima and saddles are r²SCAN+rVV10's.", "the path's start": "Ru49 1.35 0.75 12.32; Ru50 -0.06 3.12 12.37; Ru53 4.04 0.79 12.31; Ru54 2.74 3.08 12.34; Ru55 1.34 5.52 12.33; Ru56 -0.02 7.78 12.30; Ru59 4.09 5.45 12.38; Ru60 2.70 7.82 12.32; Ti65 1.99 4.27 14.28; Cl66 1.28 6.92 14.35; Cl67 4.09 5.16 14.88; Cl68 2.72 1.72 14.39; Cl69 -0.15 3.47 14.85", "the saddle": "Ru49 1.36 0.76 12.33; Ru50 -0.05 3.12 12.37; Ru53 4.02 0.81 12.34; Ru54 2.74 3.09 12.25; Ru55 1.34 5.51 12.37; Ru56 -0.01 7.78 12.29; Ru59 4.08 5.45 12.38; Ru60 2.69 7.82 12.32; Ti65 2.14 3.84 14.29; Cl66 1.28 7.03 14.26; Cl67 4.02 5.08 14.90; Cl68 2.68 1.32 14.50; Cl69 -0.10 3.34 14.84", "the path's end": "Ru49 1.35 0.75 12.33; Ru50 -0.03 3.12 12.36; Ru53 4.03 0.80 12.34; Ru54 2.70 3.13 12.28; Ru55 1.33 5.48 12.30; Ru56 0.00 7.78 12.30; Ru59 4.08 5.42 12.36; Ru60 2.69 7.81 12.32; Ti65 2.53 3.04 14.44; Cl66 1.31 7.04 14.23; Cl67 4.03 4.77 14.91; Cl68 2.75 0.68 14.63; Cl69 0.26 3.33 14.87"}, "notes_on_the_results": {"doubts": ["At the path's start Ti65–Cl66 parted already. No saddle was located for that, and one may lie higher.", "By the path's start, Ru49–Cl68, Ru50–Ti65, Ru53–Cl68, Ru54–Ti65, Ru54–Cl68 and Ru59–Ti65 formed, and Ti65–Cl68 parted too. The equation doesn't show that, and the energies include it."]}, "run_times": ["search for the step's paths with the learned potential PET-MAD and D3(BJ) (69 atoms): 2,451 s on 16 vCPUs (AMD EPYC).", "first guesses at the step's saddles with the learned potential PET-MAD and D3(BJ) (69 atoms): 295 s on 16 vCPUs (AMD EPYC).", "searches for saddles and their ends with a learned potential, and not DFT, 3 runs (69 atoms): 19 to 140 s each on one shared H100.", "turning groups about their bonds, with no energies: 2 s on 4 vCPUs (AMD EPYC).", "relaxations with a learned potential, and not DFT, 2 runs (69 atoms): 33 to 37 s each on one shared H100.", "checks of the proposed structures with the learned potential PET-MAD and D3(BJ), 2 runs (69 atoms): 31 to 106 s each on 8 vCPUs (AMD EPYC).", "r²SCAN+rVV10 relaxation in our DFT code, with the learned potential PET-MAD choosing the steps, 9 runs (64 to 69 atoms): 105 to 490 s each on 16 vCPUs (AMD EPYC, Intel Xeon).", "r²SCAN+rVV10 single point in our DFT code, with a search for lower electronic states, 12 runs (64 to 69 atoms): 568 to 1,145 s each on 16 vCPUs (AMD EPYC, Intel Xeon).", "r²SCAN+rVV10 relaxation of a molecule in our DFT code, with the learned potential PET-MAD choosing the steps (5 atoms): 15 s on 8 vCPUs (AMD EPYC).", "r²SCAN+rVV10 single point of a molecule in our DFT code, with a search for lower electronic states (5 atoms): 28 s on 8 vCPUs (AMD EPYC).", "r²SCAN+rVV10 search for saddles and their ends in our DFT code, with the learned potential PET-MAD choosing the steps (69 atoms): 8,021 s on 16 vCPUs (AMD EPYC).", "search for the lowest product with the learned potential PET-MAD and D3(BJ) (69 atoms): 398 s on 16 vCPUs (AMD EPYC).", "rev-vdW-DF2 single point of a molecule in our DFT code, with a search for lower electronic states (5 atoms): 15 s on 8 vCPUs (AMD EPYC).", "RPBE single point of a molecule in our DFT code, with a search for lower electronic states (5 atoms): 8 s on 8 vCPUs (AMD EPYC).", "rev-vdW-DF2 single point in our DFT code, with a search for lower electronic states (64 atoms): 333 s on 16 vCPUs (AMD EPYC).", "RPBE single point in our DFT code, with a search for lower electronic states (64 atoms): 264 s on 16 vCPUs (AMD EPYC).", "rev-vdW-DF2 single points on 3 structures in our DFT code, with a search for lower electronic states (69 atoms): 1,400 s on 16 vCPUs (AMD EPYC).", "RPBE single points on 3 structures in our DFT code, with a search for lower electronic states (69 atoms): 1,035 s on 16 vCPUs (AMD EPYC).", "r²SCAN+rVV10 force constants by finite differences in our DFT code, 4 runs (64 to 69 atoms): 195 to 1,425 s each on 16 vCPUs (AMD EPYC).", "r²SCAN+rVV10 force constants by finite differences in our DFT code (5 atoms): 82 s on 8 vCPUs (AMD EPYC)."]}